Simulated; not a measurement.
{"step": "Ru(Me-amd)2(CO)2* → Ru(Me-amd)2(CO)* + CO*", "covered_by": "Al*, 21 in the cell, or 13.2 a nm²", "abbreviations": {"Me-amd": "N,N'-dimethylacetamidinate, C4H9N2"}, "face": "Ru(0001)", "about": "Part of a network of reactions for the thermal atomic layer deposition of Ru on itself. The slab was cut from the crystal at rev-vdW-DF2's lattice (a = 2.711, c = 4.276 Å), and is 6.4 Å thick, with its lowest 50% of atoms held. In rev-vdW-DF2's tests of this slab with Cl, CO and an adatom, a finer k-mesh than the energies' moved an energy of adsorption by up to 0.01 eV (0.5%), a wider cell (where the site was the same) by 0.01 eV (0.6%), and more held layers by 0.07 eV (3.3%), where the percentages are of those energies' mean size.", "method": "Plane-wave PAW DFT in our DFT code. rev-vdW-DF2 made the structures and vibrations, from starts that learned potentials proposed, and r²SCAN+rVV10, optB88-vdW and RPBE are single points on those structures. optB88-vdW is close kin to rev-vdW-DF2, so their agreement shows little. RPBE has no dispersion, so it binds large fragments too weakly, to the slab and to each other. A star marks what is adsorbed. Energies are electronic, with no zero-point energy unless they say so. PET-MAD ran with D3 dispersion. The slab is Ru100, with its lowest 50 atoms held, in a cell of 1.59 nm² by 30 Å, with a dipole correction. Its k-mesh is 2×2 shifted for structures and 3×3 shifted for energies, which are extrapolated from a Gaussian smearing of 0.2 eV. Each energy had a search for lower electronic states. rev-vdW-DF2's also tested for a magnet, and the other methods have spin only where it found one. In a bond or a structure the slab's atoms are marked (s) and the layer's (l), and z is from the slab's highest atom under the layer alone. Atoms count as bonded within 1.22 times the sum of their covalent radii plus 0.1 Å, and hollows of different stacking aren't told apart. Wavenumbers are with the slab held still, so by the reduced mass the stretch of a bond to one of its atoms is too low, by up to about half where that atom is much the lighter. The layer is held still too, so the stretch of a heavy atom's bond to one of its light atoms can be several times too low. The layer serves as the surface. Its atoms stay near their places in the lowest arrangement found in which all touch the slab, and none of the slab's moves by over about 1.8 Å. Each energy is taken against that layer alone. Whatever the equation names is added to the whole layer. Whether such a layer would form, or last at a process's temperature, isn't tested here. Each reactant and product is at its lowest found, in a cell of its own with the whole layer. But Ru(Me-amd)2(CO)2* was sought by landing the free molecule, so a lower form may lie behind a barrier. A path may pass through such a form, and the values still count from the given one.", "the_layer_alone_in_rev-vdW-DF2": {"copies_by_their_bonds": {"Al to 3 Ru": 21}, "contacts_of_bonding_length_between_copies": {"Al–Al": 51}}, "search": "The learned potential PET-MAD began 18 scans and 40 guesses with the bonds half made, and refined the lowest. DFT tried 1 of its lowest paths, and a lower one may exist. Moves between sites are taken to be faster than the step.", "known_errors": ["Against 15 barriers of small molecules on Ru, Rh, Ir and NiAl, derived from measurements (three are those of functionals that match molecular beams, one of them RPBE), the mean absolute error was 0.41 eV (46% of the mean size) in rev-vdW-DF2, 0.50 (55%) in r²SCAN+rVV10, 0.35 (39%) in optB88-vdW and 0.16 (18%) in RPBE. On average rev-vdW-DF2 put the 7 from the gas 0.56 eV (77%) too low, the 5 splittings on the surface 0.29 eV (31%) too low and the 3 recombinations 0.28 eV (22%) too high. In rev-vdW-DF2, 29 differences between them of over 0.2 eV (0.87 on average) were 58% off, and 86% had the right sign. So rev-vdW-DF2 missed our pass mark (0.2 eV and 25%, with differences under 50% off and 85% right in sign). RPBE met it. Trends between faces are barely tested. No measured case had a halogen, a precursor or a large ligand, or was on Mo or a silicide.", "In all 26 whole reactions that were checked against tabulated enthalpies (of metal halides, carbonyls and RuO₄), all four methods put the way from the gaseous precursor to the film too far uphill, by a mean 1.6 to 1.9 eV a molecule (47% to 57% of the mean size). Their spread doesn't show this error, and how it's shared among the steps is unknown.", "That check is of clean faces. Among spectators only two values were checked, water's binding among O on Ru and CO's barrier to burning among O on Rh (with 0.44 of a layer, against the measured 0.5), and the mean absolute error was 0.18 eV (20% of the mean size) in rev-vdW-DF2, 0.33 (37%) in r²SCAN+rVV10, 0.18 (21%) in optB88-vdW and 0.27 (30%) in RPBE. These are too few for a pass.", "A lower arrangement may exist. A fragment that is no step's reactant has seldom had such a start.", "Of 161 random states and tops on covered faces, a search twice as long from another seed found one lower by over 0.1 eV for 29 (18%), by 1.12 eV at most, and only a higher one for 25. It found one for 1 of the 2 that had none.", "In 14 random cases with no spin in the narrower cells, VASP's r²SCAN+rVV10 gave the saddles' heights over their two ends within 0.008 eV of this program's on average (1.0% of their mean size), and 0.04 eV at worst."], "outcome": "The top is a saddle that was converged on DFT's forces, with a negative curvature along its mode. DFT relaxations from its two sides gave the structures before and after it. Those could stop at 0.05 eV/Å, so either may be a shelf and no true minimum.", "top_above_the_reactants_eV": {"covered": {"rev-vdW-DF2": 1.47, "r²SCAN+rVV10": 1.21, "optB88-vdW": 1.57, "RPBE": 2.65, "range": "1.44 eV, 83% of their mean size (0.36 eV without RPBE)"}, "clean": {"rev-vdW-DF2": 0.25, "r²SCAN+rVV10": 0.33, "optB88-vdW": 0.25, "RPBE": 0.36}}, "top_above_the_free_molecule_eV": {"covered": {"rev-vdW-DF2": -0.36, "r²SCAN+rVV10": -1.1, "optB88-vdW": -0.46, "RPBE": 3.02, "range": "4.12 eV, 334% of their mean size (0.74 eV without RPBE)", "signs": "differ, but only by RPBE's"}, "clean": {"rev-vdW-DF2": -4.47, "r²SCAN+rVV10": -5.19, "optB88-vdW": -4.36, "RPBE": -0.43}}, "rise_of_the_top_from_the_clean_face_eV": {"rev-vdW-DF2": 4.11, "r²SCAN+rVV10": 4.09, "optB88-vdW": 3.9, "RPBE": 3.45, "range": "0.66 eV, 17% of their mean size (0.21 eV without RPBE)", "signs": "agree"}, "rates": {"about": "By transition-state theory, at kT/h over the highest in free energy of the top and the two sides, with no tunnelling, diffusion or count of equivalent paths. Where two fragments meet, a constant is per site, and is to be multiplied by both coverages. The adsorbate's atoms vibrate harmonically on a rigid slab, with imaginary modes and those under 50 cm⁻¹ raised to that, which understates the entropy of what is loosely bound. They leave out the layer's own vibrations and the entropy of its arrangements. The products apart have no energy here, so no rise to them is counted.", "°C": [200, 300, 400], "forward": {"rev-vdW-DF2_zero_point_change_to_the_top_eV": -0.04, "rev-vdW-DF2_prefactor_over_the_top_at_300_°C_per_s": "2.8e+09", "log10_rate_constant_per_s": {"rev-vdW-DF2": [-5.8, -3.2, -1.3], "r²SCAN+rVV10": [-3.0, -0.9, 0.6], "optB88-vdW": [-6.8, -4.0, -2.1], "RPBE": [-18.3, -13.5, -10.1], "range": [15.3, 12.6, 10.7], "range_without_RPBE": [3.8, 3.1, 2.7]}}, "from_the_gas": {"about": "Of an ideal gas that is trapped at every collision, and then either leaves or takes this step, on 15 sites a nm².", "collisions_per_site_and_s_at_10_Pa": [4500.0, 4100.0, 3700.0], "log10_chance_per_collision": {"rev-vdW-DF2": [-8.8, -9.5, -9.9], "r²SCAN+rVV10": [-0.9, -3.0, -4.4], "optB88-vdW": [-7.7, -8.6, -9.2], "RPBE": [-44.8, -39.2, -35.2], "range": [43.9, 36.2, 30.8], "range_without_RPBE": [7.9, 6.5, 5.5]}}}, "in_rev-vdW-DF2": {"apart": {"Ru(Me-amd)2(CO)2*": "N to 1 Al (×2); C to 1 Al; O to 1 Al"}, "along_the_path": {"before": {"eV_against_the_top_on_the_structures_mesh": -1.41, "parting_Ru1–C32_Å": 2.45, "bonded": "Ru to 2 Al; N to 1 Al (×3); N to 2 Al; C to 1 Al; C to 3 Al and 2 Ru; O to 2 Al and 1 Ru"}, "top": {"eV_against_the_top_on_the_structures_mesh": 0.0, "parting_Ru1–C32_Å": 2.82, "bonded": "Ru to 2 Al; N to 1 Al (×4); C to 1 Al; C to 3 Al and 3 Ru; O to 2 Al and 1 Ru"}, "after": {"eV_against_the_top_on_the_structures_mesh": -0.49, "parting_Ru1–C32_Å": 3.66, "bonded": "Ru to 2 Al; N to 1 Al (×4); C to 1 Al; C to 1 Al and 3 Ru; O to 2 Al and 1 Ru"}}, "at_the_top": {"bonds_to_the_slab_Å": {"Ru1–Al(l)": [2.77, 2.78], "N6–Al(l)": [2.11], "N12–Al(l)": [2.11], "N21–Al(l)": [2.02], "C22–Al(l)": [2.16], "N27–Al(l)": [1.92], "C32–Ru(s)": [2.04, 2.09, 2.51], "C32–Al(l)": [2.08, 2.31, 2.53], "O33–Al(l)": [1.86, 1.89], "O33–Ru(s)": [2.17]}, "own_bonds_Å": {"Ru1–N6": 2.29, "C2–N6": 1.48, "Ru1–C7": 2.25, "N6–C7": 1.39, "C7–C8": 1.51, "Ru1–N12": 2.26, "C7–N12": 1.4, "N12–C13": 1.48, "Ru1–N21": 2.35, "C17–N21": 1.48, "N21–C22": 1.53, "C22–C23": 1.52, "Ru1–N27": 2.11, "C22–N27": 1.5, "N27–C28": 1.47, "C32–O33": 1.48, "Ru1–C34": 1.88, "C34–O35": 1.17}, "bader_charge_e": -4.46, "bader_charges_e": {"Ru1": 0.58, "C2": 0.29, "N6": -1.2, "C7": 0.73, "C8": 0.02, "N12": -1.18, "C13": 0.29, "C17": 0.29, "N21": -1.22, "C22": -0.03, "C23": 0.02, "N27": -1.25, "C28": 0.3, "C32": -0.72, "O33": -1.34, "C34": 0.85, "O35": -1.14}, "work_function_eV": {"the_layer_alone": 4.56, "with_it": 3.49}, "wavenumbers_cm-1": "41i 45 52 86 89 98 111 122 138 163 166 170 190 194 213 235 242 248 272 286 293 301 304 318 332 341 350 354 357 363 371 389 424 435 443 449 456 462 485 493 539 548 578 603 648 708 741 747 773 928 982 1001 1007 1022 1051 1060 1068 1078 1084 1091 1093 1098 1110 1124 1128 1170 1261 1278 1349 1359 1383 1387 1393 1398 1413 1417 1420 1424 1430 1432 1434 1441 1449 1451 1452 1456 1894 2893 2904 2912 2914 2916 2962 2963 2973 2974 2979 2992 2998 2999 3011 3012 3026 3030 3077", "structure_Å": "Ru1 0.00 0.00 4.18; C2 2.00 -2.32 5.15; H3 1.52 -2.10 6.11; H4 3.03 -2.68 5.31; H5 1.45 -3.14 4.67; N6 1.97 -1.17 4.23; C7 2.14 0.06 4.85; C8 2.83 0.15 6.19; H9 3.27 -0.81 6.48; H10 3.65 0.88 6.10; H11 2.18 0.48 7.01; N12 1.89 1.25 4.16; C13 1.86 2.44 5.03; H14 1.41 3.27 4.46; H15 1.26 2.28 5.94; H16 2.87 2.77 5.31; C17 -2.43 -1.94 4.91; H18 -3.47 -2.29 4.84; H19 -1.77 -2.81 4.79; H20 -2.27 -1.52 5.92; N21 -2.11 -0.97 3.83; C22 -2.81 0.39 3.91; C23 -3.59 0.62 5.19; H24 -2.97 0.55 6.10; H25 -4.39 -0.13 5.26; H26 -4.07 1.60 5.17; N27 -1.61 1.29 3.75; C28 -1.69 2.58 4.45; H29 -1.71 2.45 5.54; H30 -0.81 3.19 4.19; H31 -2.58 3.14 4.12; C32 0.89 0.54 1.56; O33 2.22 0.02 1.96; C34 -0.32 -0.06 6.04; O35 -0.47 -0.11 7.19; Al(l) -1.03 1.22 1.93; Al(l) -0.17 -1.72 2.01; Al(l) 2.55 -1.77 2.29; Al(l) 2.65 1.84 2.28; Al(l) -2.82 -1.70 2.09; Al(l) -4.03 0.75 2.16; Ru(s) -0.11 -0.19 -0.06; Ru(s) 2.58 -0.16 -0.17; Ru(s) 1.14 2.17 0.28"}}, "notes": ["Ru(Me-amd)2(CO)2* is bound differently on the clean face (Ru to 2 Ru; N to 1 Ru (×3); H to 1 Ru; N to 2 Ru; C to 1 Ru), so the two faces' values are of unlike states.", "Ru(Me-amd)2(CO)2* is taken as it lands from the gas, with no full bond from its Ru to the slab. A form with one may be much lower, and may be the one in which it lands on another face.", "The two faces' tops are bound in unlike ways, so their difference includes a change of path.", "In RPBE the reactant lies above the free molecule at this structure, so barriers and rates from that state mean little there."], "doubts": ["Some of these results are doubtful; see the notes after them."], "notes_on_the_results": {"doubts": ["The top moves distant atoms of the slab or the layer by up to 1.24 Å, so its energy may include a change of the face itself."]}, "run_times": ["a search for a fragment's layers with the learned potential PET-MAD (131 atoms): 2,350 s on 16 vCPUs (Intel Xeon).", "anneals by molecular dynamics, and relaxations with a learned potential, and not DFT (121 atoms): 147 s on one shared H100.", "relaxations with a learned potential, and not DFT (121 atoms): 2 s on one shared H100.", "rev-vdW-DF2 relaxation of a slab in our DFT code, 5 runs (121 atoms): 115 to 303 s each on 16 vCPUs (AMD EPYC, Intel Xeon).", "rev-vdW-DF2 single point on a slab in our DFT code, with a search for lower electronic states, 2 runs (121 atoms): 125 to 1,157 s each on 16 vCPUs (AMD EPYC, Intel Xeon).", "a search for a fragment's poses with the learned potential PET-MAD (156 atoms): 1,712 s on 16 vCPUs (AMD EPYC).", "a search for a step's saddles with the learned potential PET-MAD (156 atoms): 3,403 s on 16 vCPUs (AMD EPYC).", "rev-vdW-DF2 search for a saddle and its ends in our DFT code, with the learned potential PET-MAD choosing the steps (156 atoms): 2,496 s on 16 vCPUs (AMD EPYC).", "a run of our DFT code that needed more memory, 2 runs (121 to 156 atoms): 365 to 422 s each on 16 vCPUs (AMD EPYC, Intel Xeon).", "rev-vdW-DF2 single point on a slab in our DFT code, with a search for lower electronic states, 2 runs (121 to 156 atoms): 595 to 865 s each on 32 vCPUs (AMD EPYC).", "r²SCAN+rVV10 single point on a slab in our DFT code, with a search for lower electronic states, 2 runs (121 to 156 atoms): 694 to 806 s each on 16 vCPUs (AMD EPYC, Intel Xeon).", "optB88-vdW single point on a slab in our DFT code, with a search for lower electronic states, 2 runs (121 to 156 atoms): 150 to 252 s each on 16 vCPUs (AMD EPYC, Intel Xeon).", "RPBE single point on a slab in our DFT code, with a search for lower electronic states, 2 runs (121 to 156 atoms): 103 to 377 s each on 16 vCPUs (AMD EPYC, Intel Xeon).", "rev-vdW-DF2 force constants of an adsorbate by finite differences in our DFT code, 6 runs (156 atoms): 2,033 to 2,586 s each on 16 vCPUs (AMD EPYC, Intel Xeon)."]}